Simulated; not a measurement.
{"formula": "Sc4Co2NiIr", "space_group": "R-3m", "property": "magnetocrystalline anisotropy and orbital moments", "method": {"name": "r²SCAN with spin–orbit coupling, in the projected form, by second variation, summed by tetrahedra", "program": "dft", "known_error": "On 20 ferromagnetic metals in our tests, given their measured structures and orders, it had the measured easy direction for 16 and the anisotropy constant within a factor of two for 10, but another order can reverse its sign. r²SCAN has no unique form for spins that can tilt. On 60 random magnets with small cells, in the DFT code but with smearing, older PAW data and coarser k-meshes, the spin–orbit part in its multicollinear form, which we trust less, differed from the projected form's by a median of 21%, and had the other sign for 6. In the projected form, second variation came within 10% of self-consistent runs for 56 of the 58 of those that had both."}, "notes": ["With so heavy an element, second variation can be a third off a self-consistent result.", "The anisotropy is for 0 K, and includes the dipolar energy. We haven't tested the orbital moments against measurements.", "An element's sites are numbered as they come in the structure.", "The remaining notes are on the crystal's structure and ground state.", "r²SCAN puts the magnetic metals Cr, Fe and Co too low in energy beside many of their compounds, so one that has been made can seem unstable, most of all where that element is among its competing phases.", "r²SCAN can give a metal moments that are too large, or that the real one lacks, and can choose the wrong order."], "caution": "The crystal's structure or ground state is in some doubt; see the notes after the results.", "values": {"anisotropy_constant_MJ_per_m3": 1.6, "anisotropy_energy_meV_per_magnetic_atom": 0.43, "easy_axis": "c", "direction_is_clear_of_the_k_point_error": true, "spin_magnetisation_T": 0.12, "orbital_moments_μB": {"spins along c": {"Sc1": -0.026, "Sc2": 0.003, "Co": 0.042, "Ni": 0.037, "Ir": 0.039}, "spins along a": {"Sc1": -0.011, "Sc2": -0.013, "Co": 0.043, "Ni": 0.039, "Ir": 0.038}}}, "structure": {"cell": {"a": 4.488, "c": 21.999}, "sites": [["Sc", "6c", 0, 0, 0.1248], ["Sc", "6c", 0, 0, 0.3749], ["Co", "6c", 0, 0, 0.2503], ["Ni", "3a", 0, 0, 0], ["Ir", "3b", 0, 0, 0.5]], "relaxed_in": "r²SCAN", "starting_structure": "a calculated one from the Alexandria database"}, "ground_state": {"method": "r²SCAN", "program": "dft", "energy_above_hull_meV_per_atom": 9, "magnetic_order": "ferromagnetic", "kind_of_order_is_decided_in_this_method": false}, "notes_on_the_results": {"notes": ["Spin–orbit coupling is added to the collinear state by second variation. In r²SCAN the spin moments within atomic spheres are Sc1 −0.22, Sc2 −0.23, Co 1.36, Ni 0.57, Ir 0.18 μB. The magnetic atoms are taken to be those of Co and Ni.", "The easy axis is c. Spins at right angles to it, along a, cost 0.43 meV per magnetic atom more, so K = 1.60 MJ/m³, to within about 0.02 from the k-points and how they are summed.", "In meV per magnetic atom, the energy along a less that along c is made of +0.42 from spin–orbit coupling in second variation with smearing, +0.01 from removing the smearing and +0.00 from the dipolar fields between the atoms (without a sample's shape). Half the change in each element's spin–orbit energy is Sc +0.00, Co −0.01, Ni −0.04, Ir +0.44. That splits what two elements cause together equally between them, and would add up to the first part if second order were exact.", "Orbital moments are means over a site's atoms, projected on orthogonalised (Löwdin) atomic orbitals, in second variation, and positive where parallel to the atom's spin.", "The anisotropy field 2|K|/M would be 33.1 T and the hardness 11.68, but no field, magnetic hardness or energy product is given as a value where μ₀M is under 0.2 T.", "The dipolar part is summed over the spin density of the run without spin–orbit coupling. It leaves out each atom's field on itself, taking an atom to be all the points that lie nearest to it.", "In its projected form, r²SCAN sees the spin density only along the direction that is being tested, so a tilt of the spins away from that direction has no exchange field.", "The finest k-mesh has 3,136 points. The directions' energies are summed on it by tetrahedra, which have no smearing but converge more slowly with the k-mesh. The density, the spin and orbital moments and the elements' shares have a Gaussian smearing of 0.1 eV. The PAW data and the cutoff, of 627 eV, are the defaults of the DFT code.", "The remaining notes are on the crystal's structure and ground state.", "The magnetic order is undecided, since the lowest states are too close to rank with confidence."]}, "run_times": {"this_property": ["r²SCAN single point (8 atoms, 392 k-points, spin-polarised): 61 s on 4 vCPUs (Intel Xeon).", "NumPy and SciPy, dipolar sum over the spin density: 9 s on 4 vCPUs (Intel Xeon).", "r²SCAN single point with force-theorem magnetic anisotropy, continued from the converged state, 2 runs (8 atoms, 392 k-points, spin-polarised): 2.9 min and 6.9 min (3,136-point k-mesh for the non-self-consistent bands) on 4 vCPUs (Intel Xeon).", "Together these used 44 vCPU-minutes."]}}